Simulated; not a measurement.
{"formula": "Sr(BH4)2", "space_group": "Pbcn", "property": "phonon spectrum", "method": {"name": "harmonic phonons by finite displacements in r²SCAN", "program": "The DFT code for the forces and phonopy 4.13 for the interpolation, with our own scripts for the force constants and sums", "known_error": "In our tests of r²SCAN on insulators without moments, the highest optical frequency at Γ, without any longitudinal shift, was typically 1.3% from the measured one (91 crystals) and the entropy at 298 K 1.2% (62), with nine in ten within about 6 and 4%, but one soft polar mode was 30% too low."}, "notes": ["The force constants are from frozen waves at 8 distinct wavevectors, on a superlattice that is at least 13 Å across.", "The LO–TO splitting is from Born charges and ε∞ found by perturbation theory with r²SCAN.", "The sums over the modes are given whether or not the crystal survives to each temperature, and leave out anharmonicity and thermal expansion.", "An instability between the calculated wavevectors could be missed, as could a weak one to a uniform strain.", "The Debye temperature is that of a Debye spectrum with the same mean frequency, and can lie far from the usual one, which rests on the sound waves.", "The dispersion's lines are in the reciprocal axes of the conventional cell, and run from Γ up to the wave that doubles the primitive cell. A point with * is interpolated, which is least sure for the lowest branches, and can make a real mode imaginary. At ζ = 0 the longitudinal modes have their shift for that direction. Only the lowest and the highest modes are listed, and … stands for the rest.", "Wavevectors q are in the reciprocal axes of the conventional cell.", "The remaining notes are on the crystal's structure and ground state.", "The gap in r²SCAN is typically 20 to 30% too narrow, by our tests."], "caution": "Some of these results are doubtful; see the notes after them.", "structure": {"cell": {"a": 6.759, "b": 8.523, "c": 7.744}, "sites": [["Sr", "4c", 0, 0.1335, 0.25], ["B", "8d", 0.2105, 0.1529, 0.5765], ["H", "8d", 0.0358, 0.1166, 0.5823], ["H", "8d", 0.2068, 0.3934, 0.2072], ["H", "8d", 0.2079, 0.4044, 0.9513], ["H", "8d", 0.2095, 0.2956, 0.5654]], "relaxed_in": "r²SCAN", "starting_structure": "a calculated one from the Materials Cloud three-dimensional crystals database, as copied in the data set Massive Atomic Diversity"}, "values": {"has_imaginary_modes": null, "highest_frequency_cm-1": 2456, "optical_frequencies_at_gamma_cm-1": [41, 72, 75, 77, 94, 101, 101, 102, 107, 107, 109, 110, 114, 118, 142, 150, 150, 159, 169, 169, 184, 196, 210, 211, 220, 226, 230, 235, 237, 244, 246, 256, 262, 273, 288, 291, 315, 320, 328, 328, 355, 391, 392, 400, 407, 418, 422, 437, 442, 472, 482, 486, 488, 498, 503, 508, 515, 1074, 1079, 1081, 1083, 1083, 1083, 1084, 1087, 1113, 1114, 1114, 1116, 1116, 1116, 1117, 1124, 1193, 1194, 1195, 1196, 1196, 1198, 1199, 1200, 1275, 1278, 1279, 1281, 1281, 1283, 1283, 1284, 1297, 1299, 1300, 1302, 1303, 1303, 1304, 1306, 2362, 2364, 2364, 2365, 2365, 2367, 2367, 2368, 2391, 2399, 2400, 2404, 2405, 2408, 2410, 2411, 2414, 2415, 2417, 2424, 2424, 2427, 2428, 2428, 2428, 2435, 2435, 2436, 2436, 2442, 2442, 2456], "frequencies_at_zone_boundary_cm-1": {"q = (0, 1/2, 0)": [28, 28, 50, 50, 77, 77, 86, 86, 89, 89, 103, 103, 117, 117, 125, 125, 132, 132, 162, 162, 168, 168, 178, 178, 210, 210, 216, 216, 224, 224, 234, 234, 244, 244, 269, 269, 279, 279, 305, 305, 318, 318, 352, 352, 391, 391, 404, 404, 420, 420, 440, 440, 477, 477, 487, 487, 501, 501, 512, 512, 1076, 1076, 1081, 1081, 1083, 1083, 1086, 1086, 1113, 1113, 1115, 1115, 1116, 1116, 1124, 1124, 1193, 1193, 1195, 1195, 1198, 1198, 1200, 1200, 1277, 1277, 1280, 1280, 1282, 1282, 1284, 1284, 1298, 1298, 1301, 1301, 1303, 1303, 1306, 1306, 2363, 2363, 2364, 2364, 2366, 2366, 2367, 2367, 2395, 2395, 2401, 2401, 2407, 2407, 2411, 2411, 2418, 2418, 2421, 2421, 2426, 2426, 2432, 2432, 2436, 2436, 2436, 2436, 2436, 2436, 2453, 2453], "q = (1/2, 1/2, 0)": [32, 32, 53, 53, 72, 72, 82, 82, 98, 98, 107, 107, 122, 122, 122, 122, 136, 136, 156, 156, 175, 175, 178, 178, 199, 199, 206, 206, 231, 231, 234, 234, 240, 240, 252, 252, 292, 292, 310, 310, 322, 322, 346, 346, 395, 395, 404, 404, 422, 422, 435, 435, 489, 489, 494, 494, 494, 494, 500, 500, 1077, 1077, 1081, 1081, 1083, 1083, 1085, 1085, 1114, 1114, 1115, 1115, 1117, 1117, 1121, 1121, 1194, 1194, 1195, 1195, 1197, 1197, 1201, 1201, 1279, 1279, 1281, 1281, 1281, 1281, 1283, 1283, 1298, 1298, 1302, 1302, 1302, 1302, 1304, 1304, 2363, 2363, 2365, 2365, 2366, 2366, 2367, 2367, 2397, 2397, 2402, 2402, 2405, 2405, 2411, 2411, 2420, 2420, 2424, 2424, 2424, 2424, 2428, 2428, 2437, 2437, 2438, 2438, 2438, 2438, 2446, 2446], "q = (1/2, 0, 0)": [42, 42, 48, 48, 78, 78, 85, 85, 91, 91, 94, 94, 112, 112, 122, 122, 141, 141, 144, 144, 171, 171, 177, 177, 194, 194, 203, 203, 231, 231, 240, 240, 248, 248, 257, 257, 297, 297, 302, 302, 330, 330, 345, 345, 395, 395, 404, 404, 421, 421, 436, 436, 489, 489, 492, 492, 498, 498, 499, 499, 1077, 1077, 1081, 1081, 1084, 1084, 1084, 1084, 1115, 1115, 1116, 1116, 1116, 1116, 1120, 1120, 1194, 1194, 1194, 1194, 1200, 1200, 1200, 1200, 1279, 1279, 1279, 1279, 1282, 1282, 1283, 1283, 1298, 1298, 1302, 1302, 1303, 1303, 1304, 1304, 2362, 2362, 2365, 2365, 2366, 2366, 2367, 2367, 2398, 2398, 2402, 2402, 2411, 2411, 2413, 2413, 2414, 2414, 2422, 2422, 2424, 2424, 2428, 2428, 2431, 2431, 2437, 2437, 2440, 2440, 2449, 2449], "q = (0, 0, 1/2)": [42, 42, 48, 48, 69, 69, 72, 72, 95, 95, 108, 108, 115, 115, 122, 122, 128, 128, 149, 149, 158, 158, 179, 179, 201, 201, 217, 217, 235, 235, 245, 245, 246, 246, 246, 246, 282, 282, 319, 319, 336, 336, 342, 342, 397, 397, 400, 400, 429, 429, 432, 432, 480, 480, 484, 484, 503, 503, 509, 509, 1079, 1079, 1080, 1080, 1084, 1084, 1085, 1085, 1113, 1113, 1114, 1114, 1116, 1116, 1121, 1121, 1194, 1194, 1194, 1194, 1200, 1200, 1203, 1203, 1277, 1277, 1280, 1280, 1283, 1283, 1283, 1283, 1300, 1300, 1300, 1300, 1304, 1304, 1304, 1304, 2364, 2364, 2365, 2365, 2365, 2365, 2367, 2367, 2395, 2395, 2402, 2402, 2409, 2409, 2415, 2415, 2416, 2416, 2422, 2422, 2423, 2423, 2431, 2431, 2432, 2432, 2439, 2439, 2441, 2441, 2448, 2448], "q = (0, 1/2, 1/2)": [50, 50, 50, 50, 70, 70, 70, 70, 109, 109, 109, 109, 114, 114, 114, 114, 144, 144, 144, 144, 175, 175, 175, 175, 210, 210, 210, 210, 236, 236, 236, 236, 245, 245, 245, 245, 295, 295, 295, 295, 342, 342, 342, 342, 398, 398, 398, 398, 431, 431, 431, 431, 481, 481, 481, 481, 507, 507, 507, 507, 1079, 1079, 1079, 1079, 1084, 1084, 1084, 1084, 1114, 1114, 1114, 1114, 1119, 1119, 1119, 1119, 1194, 1194, 1194, 1194, 1200, 1200, 1200, 1200, 1278, 1278, 1278, 1278, 1283, 1283, 1283, 1283, 1300, 1300, 1300, 1300, 1304, 1304, 1304, 1304, 2364, 2364, 2364, 2364, 2366, 2366, 2366, 2366, 2397, 2397, 2397, 2397, 2414, 2414, 2414, 2414, 2418, 2418, 2418, 2418, 2428, 2428, 2428, 2428, 2436, 2436, 2436, 2436, 2445, 2445, 2445, 2445], "q = (1/2, 1/2, 1/2)": [51, 51, 51, 51, 70, 70, 70, 70, 111, 111, 111, 111, 123, 123, 123, 123, 143, 143, 143, 143, 171, 171, 171, 171, 204, 204, 204, 204, 236, 236, 236, 236, 244, 244, 244, 244, 301, 301, 301, 301, 334, 334, 334, 334, 400, 400, 400, 400, 429, 429, 429, 429, 491, 491, 491, 491, 497, 497, 497, 497, 1079, 1079, 1079, 1079, 1084, 1084, 1084, 1084, 1115, 1115, 1115, 1115, 1119, 1119, 1119, 1119, 1193, 1193, 1193, 1193, 1201, 1201, 1201, 1201, 1279, 1279, 1279, 1279, 1282, 1282, 1282, 1282, 1300, 1300, 1300, 1300, 1303, 1303, 1303, 1303, 2364, 2364, 2364, 2364, 2366, 2366, 2366, 2366, 2397, 2397, 2397, 2397, 2413, 2413, 2413, 2413, 2418, 2418, 2418, 2418, 2428, 2428, 2428, 2428, 2436, 2436, 2436, 2436, 2442, 2442, 2442, 2442], "q = (1/2, 0, 1/2)": [53, 53, 53, 53, 75, 75, 75, 75, 107, 107, 107, 107, 120, 120, 120, 120, 138, 138, 138, 138, 164, 164, 164, 164, 206, 206, 206, 206, 235, 235, 235, 235, 250, 250, 250, 250, 303, 303, 303, 303, 333, 333, 333, 333, 401, 401, 401, 401, 429, 429, 429, 429, 491, 491, 491, 491, 498, 498, 498, 498, 1079, 1079, 1079, 1079, 1085, 1085, 1085, 1085, 1115, 1115, 1115, 1115, 1118, 1118, 1118, 1118, 1193, 1193, 1193, 1193, 1201, 1201, 1201, 1201, 1279, 1279, 1279, 1279, 1283, 1283, 1283, 1283, 1300, 1300, 1300, 1300, 1303, 1303, 1303, 1303, 2364, 2364, 2364, 2364, 2366, 2366, 2366, 2366, 2398, 2398, 2398, 2398, 2413, 2413, 2413, 2413, 2417, 2417, 2417, 2417, 2429, 2429, 2429, 2429, 2433, 2433, 2433, 2433, 2445, 2445, 2445, 2445]}, "dispersion_cm-1": {"(ζ, 0, 0)": {"ζ = 0": [0, 0, 0, 41, 72, 75, 78, 94, 101, 101, 102, 107, 107, 109, 110, 118, 132, "…", 2436, 2436, 2442, 2445, 2456], "ζ = 1/4*": [23, 24, 47, 52, 62, 78, 83, 89, 90, 97, 101, 103, 108, 114, 116, "…", 2437, 2437, 2442, 2446, 2454], "ζ = 1/2": [42, 42, 48, 48, 78, 78, 85, 85, 91, 91, 94, 94, 112, 112, 122, 122, 141, 141, 144, 144, 171, 171, 177, 177, 194, 194, 203, 203, 231, 231, "…", 2428, 2428, 2431, 2431, 2437, 2437, 2440, 2440, 2449, 2449]}, "(0, ζ, 0)": {"ζ = 0": [0, 0, 0, 41, 72, 75, 77, 94, 101, 101, 102, 107, 107, 109, 114, 118, 142, "…", 2436, 2440, 2442, 2450, 2456], "ζ = 1/4*": [15, 22, 41, 42, 67, 77, 81, 95, 97, 97, 98, 107, 112, 115, 115, "…", 2437, 2439, 2441, 2451, 2455], "ζ = 1/2": [28, 28, 50, 50, 77, 77, 86, 86, 89, 89, 103, 103, 117, 117, 125, 125, 132, 132, 162, 162, 168, 168, 179, 179, 210, 210, 216, 216, 224, 224, "…", 2431, 2431, 2436, 2436, 2436, 2436, 2436, 2436, 2453, 2453]}, "(0, 0, ζ)": {"ζ = 0": [0, 0, 0, 41, 72, 75, 77, 94, 101, 102, 102, 107, 107, 109, 110, 114, 136, 142, "…", 2436, 2439, 2442, 2442, 2456], "ζ = 1/4*": [21, 25, 50, 51, 66, 68, 70, 78, 94, 104, 106, 110, 111, 114, 117, "…", 2440, 2441, 2441, 2442, 2454], "ζ = 1/2": [42, 42, 48, 48, 69, 69, 72, 72, 95, 95, 108, 108, 115, 115, 123, 123, 128, 128, 149, 149, 158, 158, 179, 179, 201, 201, 217, 217, 235, 235, "…", 2431, 2431, 2432, 2432, 2439, 2439, 2441, 2441, 2448, 2448]}}, "density_of_states": {"bin_width_cm-1": 200, "percent_of_modes": [19, 16, 10, 0, 0, 16, 14, 0, 0, 0, 0, 8, 16]}, "mean_frequency_cm-1": 1061, "mean_frequency_by_element_cm-1": {"Sr": 100, "B": 566, "H": 1305}, "debye_temperature_of_the_mean_frequency_K": 2036, "widest_gap_cm-1": 1056, "branch_groups": [{"branches": 44, "range_cm-1": [0, 355], "kinetic_energy_percent": {"B": 40, "H": 33, "Sr": 27}}, {"branches": 4, "range_cm-1": [391, 407], "kinetic_energy_percent": {"H": 96}}, {"branches": 4, "range_cm-1": [418, 442], "kinetic_energy_percent": {"H": 95}}, {"branches": 8, "range_cm-1": [472, 515], "kinetic_energy_percent": {"H": 96}}, {"branches": 8, "range_cm-1": [1074, 1087], "kinetic_energy_percent": {"H": 84, "B": 16}}, {"branches": 8, "range_cm-1": [1113, 1124], "kinetic_energy_percent": {"H": 85, "B": 15}}, {"branches": 8, "range_cm-1": [1192, 1206], "kinetic_energy_percent": {"H": 87, "B": 13}}, {"branches": 8, "range_cm-1": [1275, 1284], "kinetic_energy_percent": {"H": 98}}, {"branches": 8, "range_cm-1": [1297, 1306], "kinetic_energy_percent": {"H": 99}}, {"branches": 8, "range_cm-1": [2362, 2368], "kinetic_energy_percent": {"H": 99}}, {"branches": 24, "range_cm-1": [2391, 2456], "kinetic_energy_percent": {"H": 91}}], "zero_point_energy_meV_per_atom": 197.4, "vibrational_free_energy_meV_per_atom": {"50 K": 197, "100 K": 196, "200 K": 189, "298 K": 178, "600 K": 125, "1000 K": 16}, "vibrational_entropy_J_per_K_mol_atoms": {"50 K": 1.4, "100 K": 3.9, "200 K": 8.7, "298 K": 12.5, "600 K": 21.5, "1000 K": 30.5}, "isochoric_heat_capacity_J_per_K_mol_atoms": {"50 K": 2.4, "100 K": 5.2, "200 K": 8.5, "298 K": 10.6, "600 K": 15.5, "1000 K": 19.5}, "isochoric_specific_heat_at_298_K_J_per_g_K": 0.993, "mean_on_site_force_constant_N_per_m": {"Sr": 79, "B": 507, "H": 142}, "rms_displacement_along_one_axis_at_298_K_Å": null, "rms_displacement_along_one_axis_at_0_K_Å": null, "rms_displacement_by_axis_at_298_K_Å": null}, "ground_state": {"method": "r²SCAN", "program": "dft", "energy_above_hull_meV_per_atom": 0, "magnetic_order": "none"}, "notes_on_the_results": {"notes": ["The optical frequencies at Γ are without the shift of the longitudinal modes, which takes none above the highest.", "The zone's boundary is listed only where a wave doubles the cell. The softest mode there has 75% of its kinetic energy on Sr and 18% on B, and moves the atoms mostly along a.", "A mode at Γ or on the zone's boundary is too soft, beside the calculation's noise, to be sure of its frequency or that it's real, so the displacements are unsettled and may be far off, and the sums at 50 to 200 K are less sure than the rest."]}, "run_times": {"this_property": ["r²SCAN single point (44 atoms, 32 k-points): 15 s on 4 vCPUs (AMD EPYC).", "r²SCAN single point, 153 runs: from 8 s (44 atoms, 32 k-points) to 24 s (88 atoms, 16 k-points) on 16 vCPUs (AMD EPYC), summing to 39 min.", "r²SCAN DFPT permittivity and Born charges with their ground state (44 atoms, 24 k-points, further k-points of its own for the field's response): 15 s on 16 vCPUs (AMD EPYC).", "phonopy, phonon spectrum and thermal properties from given force constants (44 atoms): 12 s on 4 vCPUs (AMD EPYC).", "phonopy, phonon density of states from given force constants (44 atoms): 5 s on 4 vCPUs (AMD EPYC).", "phonopy, phonon dispersion from given force constants (44 atoms): 3 s on 4 vCPUs (AMD EPYC).", "Together these used 11 vCPU-hours."]}}